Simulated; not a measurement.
{"title": "Ordered monolayers of R–PO(OH)₂ (R = butyl) on bare monoclinic WO₃(001)", "method": "Plane-wave PAW DFT in VASP 6.6.1, at 0 K with no vibrations. rev-vdW-DF2 relaxed the structures, and r²SCAN+rVV10, optB88-vdW and BEEF-vdW are single points on those. The three vdW-DFs use VASP's recommended PAW datasets at 500 eV, and r²SCAN+rVV10 harder ones at 600 eV. The single points have real-space projectors, a dipole correction and on a metal a finer mesh of k-points than the relaxations. Smearing is Gaussian, of 0.15 eV on a metal and otherwise 0.03, and energies are extrapolated to none. At each density, rigid molecules with extended chains were packed from random starts, the learned potential PET-MAD-S with D3 relaxed and varied the best of those, and DFT relaxed the lowest few. The free molecule is the lowest of up to four conformers, with its chain extended. A second search on the potential began from the lowest arrangements of the heads and their protons that it had found with ethyl tails.", "known_errors": "This kind of calculation missed our marks against measured monolayers, each of which was compared at its measured density, or else at the one with the lowest energy per molecule. For 33 layers the change of work function was off by 0.5 to 0.6 eV (69 to 87%, by the functional), mostly too negative, which is about as poor as guessing one value. Only 8 of those were measured from a clean face, and there rev-vdW-DF2 was off by 0.4 eV (56%). The tilts of 22 were off by 23° (109%), mostly too large. The thicknesses of 13 were off by 18%, and the densities of 18 by 19%, both mostly too small. The energies are unchecked. A second, harder search of 55 random layers found a packing over 0.1 eV lower for 3 of them, by up to 0.3 eV (16%). It moved their changes of work function, which depend strongly on the packing, by about 0.14 eV (12%) on average, and by up to 1.6 eV. Finer k-points moved 16 layers' energies by at most 0.02 eV (0.3% on average). The layer is a perfect crystal with at most three molecules in its cell, on a flat face. So small a cell can space the heads unevenly, which overstates a layer's crowding. A real layer has disordered chains, domains and pinholes, and may rebuild the face, as thiolates do on Cu, Ag and Au by binding adatoms. The search started from the stated form of the head, with acidic protons free to move, so another form may be lower. No barrier to forming the layer, or to its falling apart, was calculated. The energies leave out the entropy that a gas loses on binding, and any solvent, so they don't by themselves say which density forms. ", "face": {"name": "bare monoclinic WO₃(001)", "made": "The slab was cut from the bulk crystal, with 4 layers of octahedra, of which the lowest 2 are held. Half of the outer W keep their upright O. Its back is bare and relaxed. It keeps the lattice constants of r²SCAN+rVV10, and was relaxed again in each layer's own cell.", "caveat": "The crystal's relaxed lattice is up to 2.5% from the measured one (Acta Cryst. B 25, 1420), and the slab's W planes lie 3 to 4% further apart than in that relaxed crystal."}, "molecule": {"formula": "C₄H₁₁O₃P", "smiles": "OP(=O)(O)CCCC", "R": "butyl"}, "equation": "R–PO(OH)₂ → RPO₃H* + H*", "notation": "* marks what is on the face, and a negative energy is downhill from the clean face and the gas. The H* is on one of the face's anions. A tilt is from the face's normal, and the thickness runs from the clean face's highest atom to each molecule's highest, both other than H, and is averaged over the cell's molecules. The change of work function is that of the vacuum level over the face, against that under the slab. It leaves out band bending.", "layers": [{"molecules_per_nm²": 3.69, "area_per_molecule_Å²": 27.1, "molecules_in_the_cell": 2, "k_points": "2×2", "energy_of_the_equation_per_molecule_eV": {"rev-vdW-DF2": -2.18, "r²SCAN+rVV10": -2.33, "optB88-vdW": -2.46, "BEEF-vdW": -1.46}, "energy_per_area_in_rev-vdW-DF2_eV_per_nm²": -8.1, "change_of_work_function_eV": {"rev-vdW-DF2": -1.86, "r²SCAN+rVV10": -1.89, "optB88-vdW": -1.87, "BEEF-vdW": -1.86}, "tilt_of_each_tail_degrees": [31, 31], "thickness_Å": 5.1, "gauche_bonds_within_the_cell's_tails": 0, "each_molecule's_bonds_to_the_face_Å": ["O–W 2.19", "O–W 2.19"], "packings_relaxed_with_the_potential": 458, "DFT's_other_packings_above_it_eV_per_molecule": [0.06, 0.06], "doubts": ["Some of these results are doubtful; see the notes after them."], "notes_on_the_results": {"doubts": ["Protons moved as it relaxed. In each cell the molecules have given none to the face, where by the equation they give 2. The values are of the relaxed structure."]}}, {"molecules_per_nm²": 1.84, "area_per_molecule_Å²": 54.2, "molecules_in_the_cell": 1, "k_points": "2×2", "energy_of_the_equation_per_molecule_eV": {"rev-vdW-DF2": -2.36, "r²SCAN+rVV10": -2.53, "optB88-vdW": -2.64, "BEEF-vdW": -1.7}, "energy_per_area_in_rev-vdW-DF2_eV_per_nm²": -4.4, "change_of_work_function_eV": {"rev-vdW-DF2": -1.19, "r²SCAN+rVV10": -1.2, "optB88-vdW": -1.19, "BEEF-vdW": -1.18}, "tilt_of_each_tail_degrees": [97], "thickness_Å": 2.1, "gauche_bonds_within_the_cell's_tails": 0, "each_molecule's_bonds_to_the_face_Å": ["O–W 2.13"], "packings_relaxed_with_the_potential": 239, "DFT's_other_packings_above_it_eV_per_molecule": [0.0, 0.03], "doubts": ["Some of these results are doubtful; see the notes after them."], "notes_on_the_results": {"doubts": ["Protons moved as it relaxed. In each cell the molecules have given none to the face, where by the equation they give 1. The values are of the relaxed structure."]}}], "between_the_densities": {"molecules_per_nm²_with_the_lowest_energy_per_molecule": {"rev-vdW-DF2": 1.84, "r²SCAN+rVV10": 1.84, "optB88-vdW": 1.84, "BEEF-vdW": 1.84}, "one_density_is_within_0.05_eV_of_the_lowest_in_every_method": true, "energy_of_each_added_molecule_eV": {"from 1.84 to 3.69 per nm²": {"rev-vdW-DF2": -2.0, "r²SCAN+rVV10": -2.1, "optB88-vdW": -2.3, "BEEF-vdW": -1.2}}, "note": "An added molecule's energy is a small difference between two layers, which magnifies their errors several times."}, "structure_of_one_layer": {"molecules_per_nm²": 3.69, "cell_Å": [[5.187, 5.208, 0.0], [-5.229, 5.208, 0.0], [0.0, 0.0, 42.0]], "atoms_Å": ["O -0.80 6.32 1.00 held", "O -1.10 1.44 1.01 held", "O 2.88 4.85 2.70 held", "O -2.56 7.49 2.78 held", "O -4.86 5.13 2.78 held", "W 4.05 6.33 2.66 held", "W -1.08 6.26 2.66 held", "O -2.29 4.81 2.75 held", "O 0.05 7.77 3.19 held", "W -3.74 3.76 3.41 held", "W 1.56 3.66 3.41 held", "O 0.37 5.11 3.17 held", "O 2.63 7.51 3.17 held", "O 0.11 2.53 3.24 held", "O 4.07 5.95 4.96 held", "O -1.42 6.23 4.98 held", "O 1.92 3.69 5.10 held", "O -3.69 4.07 5.10 held", "O 0.40 7.39 6.67 held", "O -2.21 2.54 6.73 held", "O 0.05 4.71 6.72 held", "W -1.01 6.20 6.66 held", "W -1.07 1.10 6.66 held", "O 0.46 2.13 6.73 held", "O 2.63 5.15 7.22 held", "W 1.60 3.62 7.29 held", "W -3.71 3.69 7.29 held", "O -0.02 9.96 7.22 held", "O -2.19 7.70 7.23 held", "O -2.53 5.11 7.28 held", "O -0.68 6.24 8.86 held", "O -0.98 1.37 8.87 held", "O 1.50 8.46 9.00", "O 1.20 3.57 9.01", "O 3.14 4.64 10.54", "O -2.56 7.24 10.66", "O -4.63 5.13 10.65", "W 4.22 6.15 10.59", "W -1.02 6.17 10.60", "O -2.03 4.60 10.62", "O 0.02 7.75 11.13", "W 1.59 8.75 11.15", "W 1.59 3.59 11.15", "O 0.57 5.15 11.09", "O 2.67 7.22 11.10", "O 0.08 2.49 11.20", "O 4.20 5.80 12.76", "O -1.27 6.06 12.78", "O 2.01 3.60 12.87", "O -3.50 3.89 12.89", "O 0.65 7.16 14.45", "O -1.94 2.46 14.58", "O 0.15 4.50 14.60", "W -0.86 6.07 14.51", "W 4.31 6.13 14.51", "O 0.70 1.92 14.50", "O 2.74 5.08 15.02", "W 1.76 3.48 15.03", "W 1.67 8.74 15.03", "O 0.10 9.73 14.95", "O -1.93 7.65 14.95", "O -2.44 5.05 15.10", "O 1.65 8.33 16.76", "O 1.43 3.36 16.77", "O 4.67 -1.17 18.03", "P 4.34 0.38 18.02", "O 4.69 0.98 16.67", "O 5.19 1.07 19.17", "C 2.65 0.59 18.55", "C 2.40 0.40 20.06", "C 2.62 -1.03 20.57", "C 2.22 -1.18 22.04", "H 6.17 1.08 18.94", "H 2.06 -0.12 17.95", "H 2.35 1.60 18.22", "H 1.36 0.70 20.25", "H 3.04 1.09 20.63", "H 3.68 -1.30 20.47", "H 2.05 -1.74 19.95", "H 2.39 -2.21 22.40", "H 2.80 -0.50 22.68", "H 1.15 -0.95 22.19", "O -0.71 1.17 16.67", "P -1.29 0.82 18.02", "O -2.84 1.15 18.06", "O -0.59 1.67 19.17", "C -1.08 -0.87 18.55", "C -1.26 -1.13 20.05", "C -2.69 -0.96 20.57", "C -2.83 -1.36 22.04", "H -0.60 2.65 18.94", "H -0.06 -1.16 18.21", "H -1.78 -1.47 17.94", "H -0.59 -0.48 20.62", "H -0.93 -2.17 20.24", "H -3.39 -1.56 19.95", "H -3.00 0.09 20.46", "H -3.86 -1.22 22.40", "H -2.55 -2.41 22.19", "H -2.17 -0.75 22.67", "H 5.53 -1.45 17.46", "H 2.06 7.20 17.47"]}, "run_times": ["rev-vdW-DF2 relaxation of a molecule in VASP, with the learned potential PET-MAD-S choosing the steps, 4 runs (19 atoms): 325 to 1,616 s each on 32 vCPUs (AMD EPYC).", "single points of a molecule in VASP, in rev-vdW-DF2, optB88-vdW, BEEF-vdW (19 atoms): 177 s on 32 vCPUs (Intel Xeon).", "single points of a molecule in VASP, in r²SCAN+rVV10 (19 atoms): 283 s on 32 vCPUs (AMD EPYC).", "search over packings with the learned potential PET-MAD-S and D3, 10 runs (90 to 102 atoms): 805 to 1,784 s each on 32 vCPUs (AMD EPYC, Intel Xeon).", "rev-vdW-DF2 relaxation in VASP, with the learned potential PET-MAD-S choosing the steps, 9 runs (64 to 102 atoms): 776 to 6,983 s each on 32 vCPUs (AMD EPYC, Intel Xeon).", "single points in VASP, in rev-vdW-DF2, optB88-vdW, BEEF-vdW, 3 runs (64 to 102 atoms): 479 to 713 s each on 32 vCPUs (AMD EPYC, Intel Xeon).", "single points in VASP, in r²SCAN+rVV10, 3 runs (64 to 102 atoms): 677 to 1,007 s each on 32 vCPUs (AMD EPYC, Intel Xeon).", "single points in VASP, in rev-vdW-DF2, with spin, 2 runs (83 to 102 atoms): 386 to 503 s each on 32 vCPUs (AMD EPYC).", "search over packings with the learned potential PET-MAD-S and D3, 10 runs (77 to 83 atoms): 427 to 700 s each on 16 vCPUs (AMD EPYC, Intel Xeon)."]}